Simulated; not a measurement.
{"formula": "CsSbS2", "space_group": "P2_1/c", "property": "dielectric response", "method": {"name": "r²SCAN perturbation theory for the field, and r²SCAN+rVV10 finite displacements for the vibrations, at 0 K", "program": "dft", "known_error": "In our tests against measurements, in r²SCAN, electronic permittivities of main-group and closed-shell compounds were typically 4% too high (65 crystals), and static ones under 20 were 4% off (85, mostly measured at room temperature)."}, "notes": ["The indices and the reflectance, at normal incidence, hold well below the gap and above the vibrations, and the polarisability is by Clausius and Mossotti's relation. A single permittivity is a mean over directions, and the single index and the reflectance follow from the mean electronic permittivity. The principal indices are listed lowest first, and the birefringence is their spread.", "Tensors have x along a and y in the plane of a and b, and a Born tensor is that of the atom at its site's listed position, with a row for each direction of the field. An element's sites are numbered in the structure's order.", "The listed frequencies are harmonic, at Γ and transverse, with each degenerate set given once. Stability away from Γ wasn't calculated.", "The values leave out spin–orbit coupling.", "The remaining notes are on the crystal's structure and ground state.", "The gap in r²SCAN+rVV10 is typically 20 to 30% too narrow, by our tests."], "values": {"static_permittivity": 16.6, "electronic_permittivity": 5.21, "ionic_permittivity": 11.4, "refractive_index": 2.28, "principal_refractive_indices": [2.028, 2.341, 2.455], "birefringence": 0.427, "reflectance_below_the_gap": 0.153, "electronic_polarisability_Å3_per_formula_unit": 17.9, "static_permittivity_tensor": [[11.8, 0, 3.9], [0, 20.5, 0], [3.9, 0, 17.5]], "electronic_permittivity_tensor": [[4.13, 0, 0.15], [0, 5.48, 0], [0.15, 0, 6.01]], "born_charges_e": [{"site": "Cs", "mean": 1.4, "tensor": [[1.47, -0.26, 0.03], [-0.07, 1.38, -0.02], [0.09, -0.07, 1.34]]}, {"site": "Sb", "mean": 2.93, "tensor": [[1.31, -0.57, 0.28], [-1.46, 3.56, -1.15], [0.25, -0.93, 3.92]]}, {"site": "S1", "mean": -2.22, "tensor": [[-1.6, 0.13, 0.1], [0.18, -1.75, -1.46], [0.21, -1.21, -3.3]]}, {"site": "S2", "mean": -2.11, "tensor": [[-1.19, -0.17, -0.41], [-0.03, -3.19, -0.28], [-0.55, -0.19, -1.96]]}], "infrared_active_frequencies_cm-1": [34, 35, 48, 53, 59, 63, 76, 79, 80, 93, 95, 141, 146, 160, 166, 222, 229, 311, 316, 350, 373], "permittivity_that_each_adds": [2.16, 1.09, 0.12, 0.3, 0.16, 0.19, 0.07, 0.07, 0.42, 2.37, 1.19, 0.43, 0.11, 0.01, 1.3, 0.7, 0.18, 0.27, 0.15, 0.1, 0.01], "other_optical_frequencies_cm-1": [35, 42, 44, 45, 53, 56, 57, 61, 75, 76, 86, 105, 107, 111, 125, 148, 175, 179, 230, 242, 319, 319, 336, 352], "highest_polar_longitudinal_frequency_cm-1": 374}, "structure": {"cell": {"a": 7.539, "b": 9.802, "c": 7.121, "beta": 102.32}, "sites": [["Cs", "4e", 0.1564, 0.0688, 0.2896], ["Sb", "4e", 0.4059, 0.6675, 0.3617], ["S", "4e", 0.1849, 0.7452, 0.547], ["S", "4e", 0.3174, 0.0655, 0.8019]], "relaxed_in": "r²SCAN+rVV10", "starting_structure": "a measured one from the Crystallography Open Database"}, "ground_state": {"method": "r²SCAN+rVV10", "program": "dft", "energy_above_hull_meV_per_atom": 0, "magnetic_order": "none"}, "notes_on_the_results": {"notes": ["Of the 11.4 that the ions add to the mean permittivity, 2.37 comes from the vibration at 93 cm⁻¹ (kinetic energy 42% Sb, 39% S and 19% Cs), 2.16 from that at 34 cm⁻¹ (43% S, 40% Sb and 18% Cs) and 1.30 from that at 166 cm⁻¹ (78% S and 20% Sb). The polar vibrations' mean frequency, weighted by what each adds and taken over inverse squares, is 56 cm⁻¹.", "The lowest optical vibration's kinetic energy is 43% S, 40% Sb and 18% Cs, and the highest one's 81% S and 19% Sb.", "The structure's symmetry forbids piezoelectricity."]}, "run_times": {"this_property": ["r²SCAN+rVV10 finite-difference Γ-point phonons with their ground state (16 atoms, 36 k-points): 1.9 min on 16 vCPUs (AMD EPYC).", "r²SCAN DFPT permittivity and Born charges with their ground state (16 atoms, 36 k-points, further k-points of its own for the field's response): 23 s on 16 vCPUs (Intel Xeon).", "Together these used 37 vCPU-minutes."]}}